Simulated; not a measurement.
{"formula": "HgZnS2", "space_group": "Cm", "property": "point defect", "of": {"defect": "F on S's site", "site": ["S", "2a", 0.6703, 0, 0.5165]}, "method": {"name": "HSE06 supercell at one k-point, with the atoms held where r²SCAN left them after a search in PBEsol, and corrected for its size", "program": "VASP 6.6.1, with our DFT code for the band gap and the permittivities, and pydefect 0.10.1 for the correction"}, "notes": ["VASP then ran HSE06 on three of the defect's structures and on the perfect cell, with the atoms held. Those are the states that were stable in r²SCAN or might become so, and the hybrid hasn't tested any other charge. The valence-band top is the perfect cell's highest level, moved by r²SCAN's step from its k-point to the true top, and the gap of 1.5 eV is HSE06's by our DFT code. These values leave out spin–orbit coupling, which hardly changes the ground state's gap.", "Only the nearest neighbours are listed, so longer bonds may be left out."], "caution": "Some of these results are doubtful; see the notes after them.", "values": {"host_band_gap_eV": 1.52, "stable_charges": [1, -1], "further_charges_may_be_stable": true, "transition_levels": [{"charges": "+1/-1", "above_valence_band_eV": 1.49, "below_conduction_band_eV": 0.03}]}, "structure": {"cell": {"a": 13.21, "b": 3.96, "c": 6.98, "beta": 99.4}, "sites": [["Hg", "2a", 0, 0, 0], ["Hg", "2a", 0.2428, 0, 0.7271], ["Zn", "2a", 0.4916, 0, 0.4785], ["Zn", "2a", 0.7483, 0, 0.2392], ["S", "2a", 0.1968, 0, 0.0686], ["S", "2a", 0.4386, 0, 0.7799], ["S", "2a", 0.6703, 0, 0.5165], ["S", "2a", 0.9279, 0, 0.317]], "relaxed_in": "r²SCAN", "starting_structure": "a calculated one from the Alexandria database"}, "ground_state": {"method": "r²SCAN", "program": "our DFT code", "energy_above_hull_meV_per_atom": 29, "magnetic_order": "none"}, "notes_on_the_results": {"notes": ["Charges from +1 to −3 were calculated, in a supercell of 48 atoms whose images lie 10.6 Å apart. There, at one mean-value k-point, away from Γ, VASP relaxed 22 defect structures with PBEsol, and then, with r²SCAN, the best at each charge that the defect held. A relaxation stops, often at its first step in the second functional, once it is predicted to gain under 4 meV more in the first or 8 meV in the second, and that gain is counted. One that runs out of steps may have up to 50 meV left. The size correction (after Kumagai and Oba) uses a static permittivity of 12.5 to 16.0 by axis. Of three sites it is on the one that is lowest at a charge of +1, by 0.01 and 0.33 eV in PBEsol. Its other charges were started only there, and on another site its levels may differ. Of the four sites that S has, only three were calculated.", "As the Fermi level rises through the gap, the defect's charge goes from +1 to −1. (+1/−1) lies 1.49 eV above the valence-band top and 0.03 eV below the conduction-band bottom. It takes more than one electron at once, but there the charge 0 lies 0.03 eV higher by a hydrogen-like estimate, so near that a negative U isn't shown.", "Counting from the valence-band top, the study from r²SCAN's energies, in the same gap, has (+1/−1) at 1.29 eV.", "At a charge of +1, it has 2 Zn at 2.02 Å, where S had 2 Zn at 2.33 Å and 2 Hg at 2.56 Å (of which 2 Hg are now 3.35 Å away), and lies 0.5 Å off the site. At a charge of −1, it has 2 Zn at 1.99 to 2.02 Å, where S had 2 Zn at 2.33 Å and 2 Hg at 2.56 Å (of which 2 Hg are now 2.93 Å away), and lies 1.2 Å off the site.", "The level (+1/−1) lies so near the conduction-band bottom that the charge −1 may not be stable.", "The remaining notes are on the crystal's structure and ground state.", "Without spin–orbit coupling, a narrow gap in r²SCAN of a compound of Sb, Te, Hg or Tl can be too wide as well as too narrow."], "on_the_method": {"known_error": "Twenty donors' levels were 0.13 eV from measured ones on average, but the eight deeper than 0.1 eV were 0.3 off and the worst 1.2."}}, "run_times": {"this_property": ["Our DFT code, r²SCAN single point (8 atoms, 60 k-points): 12 s on 4 vCPUs (Intel Xeon).", "Our DFT code, HSE06 single point (8 atoms, 80 k-points): 56 s on 16 vCPUs (Intel Xeon).", "Our DFT code, r²SCAN single point with band energies (8 atoms, 135 k-points, bands at 4 k-points): 21 s on 4 vCPUs (Intel Xeon).", "Our DFT code, r²SCAN DFPT Γ-point phonons, permittivity and Born charges with their ground state (8 atoms, 128 k-points, further k-points of its own for the field's response): 67 s on 16 vCPUs (AMD EPYC).", "pydefect, finite-size charge corrections, 25 runs: 2 to 3 s each on 4 vCPUs, summing to 62 s.", "Its runs, timed or not, include those on the perfect crystal, and the semilocal search for the defect's structures."]}}